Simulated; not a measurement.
{"formula": "Ba3CaIr2O9", "space_group": "C2/c", "property": "altermagnetism and spin splitting", "method": {"name": "r²SCAN", "program": "dft", "known_error": "Its classing of a given order agreed with a second analysis for all 137 antiferromagnets in our tests, so it is as sure as the calculated order and structure."}, "notes": ["These values belong to the calculated collinear order, which may well not be the real one, and another order would have others.", "The values leave out spin–orbit coupling.", "The remaining notes are on the crystal's structure and ground state.", "Without a U, r²SCAN can turn an insulating oxide or halide with moments into a metal.", "The magnetic orders were compared without spin–orbit coupling, which is strong on Ir, and can change which is lowest.", "r²SCAN can give a metal moments that are too large, or that the real one lacks, and can choose the wrong order."], "caution": "The crystal's structure or ground state is in some doubt; see the notes after the results.", "values": {"is_altermagnet": false, "largest_spin_moment_within_a_sphere_μB": 0.34, "best_other_order_less_best_altermagnet_meV_per_magnetic_atom": -11}, "structure": {"cell": {"a": 5.901, "b": 10.207, "c": 14.572, "beta": 90.59}, "sites": [["Ba", "4e", 0, 0.0002, 0.25], ["Ba", "8f", 0.0019, 0.3333, 0.5863], ["Ca", "4a", 0, 0, 0], ["Ir", "8f", 0.0043, 0.3335, 0.1638], ["O", "4e", 0, 0.4894, 0.25], ["O", "8f", 0.0083, 0.1791, 0.0886], ["O", "8f", 0.2222, 0.4102, 0.4148], ["O", "8f", 0.2332, 0.2559, 0.2531], ["O", "8f", 0.2392, 0.4104, 0.0913]], "relaxed_in": "r²SCAN", "starting_structure": "a calculated one from the Materials Project"}, "ground_state": {"method": "r²SCAN", "program": "dft", "energy_above_hull_meV_per_atom": 8, "magnetic_order": "antiferromagnetic"}, "notes_on_the_results": {"notes": ["In the calculated order, spins are parallel out to 2.51 Å, and opposed in 1/3 of the Ir–Ir pairs at 5.86 Å and in 2/3 at 5.90 Å. The real crystal's pattern can be another.", "It isn't an altermagnet, since a translation takes one spin's atoms to the other's, which makes the two spins' bands the same at every k-point. Of the orders that were searched, the best altermagnet lies 11 meV per Ir higher. That compares the best order of each sort on the structure and k-points of the search's rougher runs, and so leaves out what each gains by relaxing.", "The remaining notes are on the crystal's structure and ground state.", "Another structure of this formula, one from the Materials Project in space group P-3m1, lies 5 meV per atom below the crystal.", "The starting and relaxed structures are both distorted forms of one more symmetric crystal, but about different axes of it. The given structure, and any values by direction, are those of one domain of that distortion. A mixture of domains, or warmth, could average the distortion out.", "By the formula's charges, its Ir has four 5d electrons, and in an octahedron spin–orbit coupling usually leaves such an ion with no moment (J = 0). So the real crystal may well have no moments on Ir, and no order of them. In our tests K₂OsBr₆ and Ba₂YIrO₆ kept their moments even with the coupling, though both are really non-magnetic (Warzanowski et al., doi:10.1103/PhysRevB.108.125120, 2023; and Hammerath et al., arXiv:1707.06027, 2017)."]}}